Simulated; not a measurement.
{"formula": "PbTiO3", "space_group": "C2/c", "property": "point defect", "of": {"defect": "N on O's site", "site": ["O", "8f", 0.0962, 0.4388, 0.9158]}, "method": {"name": "r²SCAN supercell at one k-point, searched from several starting structures in PBEsol, corrected for its size, and set against HSE06's band edges", "program": "VASP 6.6.1, with our DFT code for the band edges and the permittivity, and pydefect 0.10.1 for the correction", "known_error": "Twenty-four acceptors' levels were 0.26 eV from measured ones on average, and mostly too deep; formation energies were 0.5 eV off for Schottky and Frenkel pairs, nearly all in halides, and a like calculation of neutral oxygen vacancies was 0.8 eV off."}, "notes": ["N₂ and O₂ are taken as no richer than at 1000 K and 1 bar, and all else is at 0 K.", "Its structure at a charge of +1 isn't described here, and may differ by bonds that are broken or made. Only the nearest neighbours are listed, so longer bonds may be left out. In such a compound of Pb and Ti, HSE06's gap may be too wide as well as too narrow, and the levels' depths err with it. The edges' error also passes into the formation energies of charged states, and of those with a shallow or localised carrier.", "The remaining notes are on the crystal's structure and ground state.", "In a wide-gap oxide of Ti, V, Nb, Ta, Mo or W, the gap in r²SCAN is typically 0 to 15% below the measured edge of absorption, by our tests."], "caution": "Some of these results are doubtful; see the notes after them.", "values": {"host_band_gap_eV": 3.85, "stable_charges": null, "transition_levels": [{"charges": "+3/+2", "above_valence_band_eV": 0.97, "below_conduction_band_eV": 2.88}, {"charges": "+2/+1", "above_valence_band_eV": null, "below_conduction_band_eV": null}, {"charges": "+1/-1", "above_valence_band_eV": null, "below_conduction_band_eV": null}], "formation_energy_with_fermi_level_at_valence_band_top_eV": {"+3": 0.24, "+2": 1.21, "+1": null, "0": 3.69, "-1": 4.58}, "formation_energy_with_fermi_level_in_mid_gap_eV": 2.65, "growth_for_these_energies": {"favours_the_defect": "most", "chemical_potentials_from_elements_at_0_K_eV": {"N": -1.03, "O": -2.5}, "in_equilibrium_with": ["the phases into which the crystal would decompose, in its place", "N₂ gas at 1000 K and 1 bar", "elemental Pb", "solid PbO from the Materials Project"]}, "unpaired_electrons": {"+3": 0, "+2": 1, "+1": 0, "-1": 0}, "capture_of_a_carrier": {"charge_before": 0, "captures": "electron", "zero_phonon_line_eV": 2.97, "relaxation_energy_eV": 0.83, "mean_phonon_energy_meV": 60, "huang_rhys_factor": 13.9, "classical_barrier_to_nonradiative_capture_eV": 1.37, "emission_peak_if_radiative_eV": 2.14, "emission_width_at_300_K_eV": 0.58}}, "structure": {"cell": {"a": 10.282, "b": 11.968, "c": 5.163, "beta": 88.39}, "sites": [["Pb", "8f", 0.1973, 0.1523, 0.2499], ["Ti", "4e", 0, 0.4304, 0.25], ["Ti", "4e", 0, 0.6977, 0.25], ["O", "8f", 0.0962, 0.4388, 0.9158], ["O", "8f", 0.102, 0.323, 0.4198], ["O", "8f", 0.1381, 0.2159, 0.8516]], "relaxed_in": "r²SCAN", "starting_structure": "a calculated one from the Alexandria database"}, "ground_state": {"method": "r²SCAN", "program": "our DFT code", "energy_above_hull_meV_per_atom": 44, "magnetic_order": "none"}, "notes_on_the_results": {"notes": ["Charges from +3 to −1 were calculated, in a supercell of 60 atoms whose images lie 9.5 Å apart. There, at one mean-value k-point, away from Γ, VASP relaxed 18 defect structures with PBEsol, and then, with r²SCAN, the best at each charge that the defect held. A relaxation stops, often at its first step in the second functional, once it is predicted to gain under 4 meV more in the first or 8 meV in the second, and that gain is counted. One that runs out of steps may have up to 50 meV left. The size correction (after Kumagai and Oba) uses a static permittivity of 22 to 56 by axis. Of three sites it is on the one that is lowest at a charge of −1, by 0.08 and 0.31 eV in PBEsol. Its other charges were started only there, and on another site its levels may differ.", "Aligned by the mean electrostatic potential, HSE06's valence-band top lies 0.45 eV below r²SCAN's, and its conduction-band bottom 0.42 eV above r²SCAN's, whose gap is 2.99 eV with the supercell's settings. These values leave out spin–orbit coupling, which narrows the ground state's gap by 0.09 eV. Unless it is said below, a deep level stays put while those edges move, so its depth changes by that edge's shift.", "At a charge of −1, it has 3 Ti at 1.90 to 2.09 Å, where O had 3 Ti at 1.97 to 2.10 Å. At a charge of +2, with one unpaired electron and 58% of the atoms' spin on one N, it has 1 O at 1.39 Å and 2 Ti at 2.05 Å, where O had 3 Ti at 1.97 to 2.10 Å (of which 1 Ti is now 2.43 Å away), and lies 0.6 Å off the site. At a charge of +3, it has 1 O at 1.24 Å and 2 Ti at 2.01 to 2.04 Å, where O had 3 Ti at 1.97 to 2.10 Å (of which 1 Ti is now 3.13 Å away), and lies 1.8 Å off the site.", "These energies put the crystal 17 meV per atom above its competing phases of other formulas, which is within the functional's error, so it is taken as level with them, which narrows the chemical potentials' range or fixes them.", "At a charge of 0 the defect can capture an electron from the conduction-band bottom, which frees 2.97 eV. The atoms then move, by 3.2 amu^½ Å in mass-weighted distance, and give 0.83 eV to phonons, so the emission peaks at 2.14 eV. Of that relaxation, 0.32 eV is the correction for the cell's size, mostly for the ions' polarisation beyond it. The motion and its forces are only those within the cell. By the forces that set off that motion, the phonons' mean energy is 60 meV, and so the Huang–Rhys factor is 14. That makes the band 0.53 eV wide at half its height in the cold, and 0.58 eV at 300 K. The two states' parabolas cross 1.4 eV up, which is the classical barrier to capture without light. Any error in HSE06's gap passes into these energies. This capture is at the level (0/−1), 0.88 eV above the valence-band top and 2.97 eV below the conduction-band bottom. That isn't among the levels above, since the state at a charge of 0 misses being stable by 0.24 eV where it comes nearest. In that state, with one unpaired electron and 47% of the atoms' spin on one N, it has 3 Ti at 2.00 to 2.16 Å and 1 Pb at 2.42 Å, where O had 3 Ti at 1.97 to 2.10 Å and 1 Pb at 2.52 Å. Stiff modes rule the phonons' mean energy, so the Huang–Rhys factor is a lower bound. The electron is taken from its band's edge, though by this method it first traps itself in this crystal, by 0.45 eV, which would lower the zero-phonon line by as much. In our tests in GaN, this method's emission peaks were 0.15 to 0.9 eV too low.", "The closed shell at a charge of +1 came out unstable beside a stable open one, from whose structure it wasn't started. So a lower form or spin of it may have been missed, and its energy and levels aren't settled.", "These numbers aren't settled, and are only for information. The charges that came out stable are +3, +2 and −1. With the Fermi level at the valence-band top, the formation energy came out at 2.51 eV at a charge of +1. Counted from the valence-band top, the runs put the level (+2/−1) at 1.12 eV.", "The remaining notes are on the crystal's structure and ground state.", "The crystal's relaxation moved far from the starting structure.", "The crystal lies 44 meV per atom above another structure of this formula, a measured one (COD 2107521) in space group P4mm."]}, "run_times": {"this_property": ["Our DFT code, r²SCAN single point (20 atoms, 30 k-points): 6 s on 4 vCPUs (AMD EPYC).", "Our DFT code, HSE06 single point with band energies (20 atoms, 16 k-points, bands at 3 k-points): 80 s on 16 vCPUs (Intel Xeon).", "Our DFT code, r²SCAN single point with band energies (20 atoms, 54 k-points, bands at 4 k-points): 16 s on 4 vCPUs (Intel Xeon).", "Our DFT code, r²SCAN DFPT Γ-point phonons, permittivity and Born charges with their ground state (20 atoms, 30 k-points, further k-points of its own for the field's response): 29 s on 16 vCPUs (AMD EPYC).", "pydefect, finite-size charge corrections, 28 runs: 2 to 4 s each on 4 vCPUs, summing to 61 s.", "Its runs, timed or not, include those on the perfect crystal, and any on an element, but not those behind its hull of competing phases."]}}